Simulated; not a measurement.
{"formula": "La2Y2Co", "space_group": "C2/m", "property": "electric field gradients and quadrupole couplings", "method": {"name": "r²SCAN", "program": "dft", "known_error": "In our tests on 74 crystals, none a known magnet or with a U, 83 quadrupole couplings lay typically 10% from the measured ones, but small ones can be far off, and in four salts with nearly degenerate d orbitals Fe's Mössbauer splittings were mostly 1.6 to 3 times too large."}, "notes": ["The gradients are for atoms at rest. Vzz is the tensor's principal value of largest size. A coupling is the size of eQVzz/h, for the isotope's tabulated quadrupole moment Q (Stone, IAEA, INDC(NDS)-0833, 2021). A site's number counts its element's sites in the structure's order.", "The gradients are those of the magnetic state, whose order, uneven filling of the orbitals or slight distortion can give a site a gradient or an asymmetry that the structure's symmetry forbids. Where it makes a site's atoms differ, the largest is given. An NQR line leaves out the hyperfine field of that order, which would split it.", "The remaining notes are on the crystal's structure and ground state.", "r²SCAN puts the magnetic metals Cr, Fe and Co too low in energy beside many of their compounds, so one that has been made can seem unstable, most of all where that element is among its competing phases."], "caution": "Some of these results are doubtful; see the notes after them.", "values": {"sites": {"La1": {"Vzz_1e21_V_per_m2": 3.65, "asymmetry": 0.16, "isotope": "139La", "quadrupole_coupling_size_MHz": 18.2, "highest_NQR_line_MHz": 3.89}, "La2": {"Vzz_1e21_V_per_m2": 5.23, "asymmetry": 0.06, "isotope": "139La", "quadrupole_coupling_size_MHz": 26.0, "highest_NQR_line_MHz": 5.58}, "Y1": {"Vzz_1e21_V_per_m2": -6.43, "asymmetry": 0.77}, "Y2": {"Vzz_1e21_V_per_m2": -4.59, "asymmetry": 0.36}, "Co": {"Vzz_1e21_V_per_m2": 2.06, "asymmetry": 0.98, "isotope": "59Co", "quadrupole_coupling_size_MHz": 20.9, "highest_NQR_line_MHz": 4.01}}}, "structure": {"cell": {"a": 24.334, "b": 4.103, "c": 6.194, "beta": 89.3}, "sites": [["La", "4i", 0.0532, 0, 0.2597], ["La", "4i", 0.3107, 0, 0.5582], ["Y", "4i", 0.1876, 0, 0.9585], ["Y", "4i", 0.4291, 0, 0.2332], ["Co", "4i", 0.1277, 0, 0.5901]], "relaxed_in": "r²SCAN", "starting_structure": "a calculated one from the Alexandria database"}, "ground_state": {"method": "r²SCAN", "program": "dft", "energy_above_hull_meV_per_atom": 75, "magnetic_order": "ferromagnetic"}, "notes_on_the_results": {"notes": ["By Löwdin's projections, Co's d orbitals hold 7.99 electrons, and dxy + dx²−y² − (dxz + dyz)/2 − dz² is −0.04, with z along the axis of Vzz. These counts move charge from anions to cations, so they compare only between sites with like neighbours, and to about 0.03 electron. A positive imbalance makes Vzz more positive, but uneven p orbitals, which aren't counted, often outweigh it.", "At La1, La2, Y1 and Y2, a coarser mesh of k-points may change the gradient by up to a quarter, or by 0.04 × 10²¹ V/m² where it is small.", "Where the asymmetry is near 1, Vzz's sign and axis say little.", "The remaining notes are on the crystal's structure and ground state.", "DFT often gives a metal weak moments that the real one lacks, so this one's may not be real."]}, "run_times": {"this_property": ["r²SCAN single point with electric field gradients, 2 runs (10 atoms, spin-polarised): 2.8 min (640 k-points) and 3.2 min (1,280 k-points) on 16 vCPUs (AMD EPYC).", "r²SCAN single point (10 atoms, 336 k-points, spin-polarised): 73 s on 16 vCPUs (AMD EPYC).", "Together these used 1.9 vCPU-hours."]}}